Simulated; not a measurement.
{"fragment": "BH2", "formula": "BH2", "covered_by": "acac*, 3 in the cell, or 1.9 a nm²", "abbreviations": {"acac": "acetylacetonate, C5H7O2"}, "face": "Rh(111)", "about": "Part of a network of reactions for the thermal atomic layer deposition of Rh on itself. The slab was cut from the crystal at rev-vdW-DF2's lattice (a = 3.811 Å), and is 6.6 Å thick, with its lowest 50% of atoms held. In rev-vdW-DF2's tests of this slab with Cl, CO and an adatom, a finer k-mesh than the energies' moved an energy of adsorption by up to 0.01 eV (0.6%), a wider cell (where the site was the same) by 0.04 eV (2.1%), and more held layers by 0.06 eV (3.0%), where the percentages are of those energies' mean size. The clean slab has no moment in rev-vdW-DF2, but r²SCAN+rVV10 has a magnetic state that is 3 meV an atom lower, which isn't used.", "method": "Plane-wave PAW DFT in our DFT code. rev-vdW-DF2 made the structures and vibrations, from starts that learned potentials proposed, and r²SCAN+rVV10, optB88-vdW and RPBE are single points on those structures. optB88-vdW is close kin to rev-vdW-DF2, so their agreement shows little. RPBE has no dispersion, so it binds large fragments too weakly, to the slab and to each other. A star marks what is adsorbed. Energies are electronic, with no zero-point energy unless they say so. PET-MAD ran with D3 dispersion. The slab is Rh100, with its lowest 50 atoms held, in a cell of 1.57 nm² by 25 Å, with a dipole correction. Its k-mesh is 2×2 shifted for structures and 3×3 for energies, which are extrapolated from a Gaussian smearing of 0.2 eV. Each energy had a search for lower electronic states. rev-vdW-DF2's also tested for a magnet, and the other methods have spin only where it found one. In a bond or a structure the slab's atoms are marked (s) and the layer's (l), and z is from the slab's highest atom under the layer alone. Atoms count as bonded within 1.22 times the sum of their covalent radii plus 0.1 Å, and hollows of different stacking aren't told apart. Wavenumbers are with the slab held still, so by the reduced mass the stretch of a bond to one of its atoms is too low, by up to about half where that atom is much the lighter. The layer is held still too, so the stretch of a heavy atom's bond to one of its light atoms can be several times too low. The layer's copies are spectators, and whatever the equation names is added to them. Every structure has that same count, which stay whole on the slab but are arranged anew, and its energy is taken against the layer alone, as its own search arranged it, which needn't be the lowest way. What is added can squeeze the spectators into the rest of a small cell, which can cost more than on a wide face at this coverage. Only a metal atom that is added, bare or in a complex, may bond to spectators, and not if one of its ligands is their like. Any other bond to one counts as another species, and so as another step. Whether such a layer would form, or last at a process's temperature, isn't tested here.", "the_layer_alone_in_rev-vdW-DF2": {"copies_by_their_bonds": {"C to 1 Rh (×3); O to 1 Rh; O to 2 Rh": 3}}, "known_errors": ["Against 9 binding energies of H, O and small molecules on Ru, Rh and Ir, derived from measurements, the mean absolute error was 0.33 eV (29% of the mean size) in rev-vdW-DF2, 0.49 (43%) in r²SCAN+rVV10, 0.33 (29%) in optB88-vdW and 0.29 (25%) in RPBE. In rev-vdW-DF2, all of them were too strong. RPBE's error is mostly that of NH₃ and two alkanes, which it binds too weakly or not at all. In rev-vdW-DF2, 7 differences between them of over 0.2 eV (0.61 on average) were 25% off, and 100% had the right sign. So rev-vdW-DF2 missed our pass mark (0.2 eV and 25%, with differences under 50% off and 85% right in sign). Trends between faces are barely tested. No measured case had a halogen, a precursor or a large ligand, or was on Mo or a compound.", "That check is of clean faces. Among spectators only two values were checked, water's binding among O on Ru and CO's barrier to burning among O on Rh (with 0.44 of a layer, against the measured 0.5), and the mean absolute error was 0.18 eV (20% of the mean size) in rev-vdW-DF2, 0.33 (37%) in r²SCAN+rVV10, 0.18 (21%) in optB88-vdW and 0.27 (30%) in RPBE. These are too few for a pass.", "A lower arrangement may exist. A fragment that is no step's reactant has seldom had such a start.", "Of 161 random states and tops on covered faces, a search twice as long from another seed found one lower by over 0.1 eV for 29 (18%), by 1.12 eV at most, and only a higher one for 25. It found one for 1 of the 2 that had none.", "In 14 random cases with no spin in the narrower cells, VASP's r²SCAN+rVV10 gave the saddles' heights over their two ends within 0.008 eV of this program's on average (1.0% of their mean size), and 0.04 eV at worst."], "search": "The learned potential PET-MAD relaxed 73 starts, and then 48 changes to the lowest. Some were set aside, as a spectator broke up (12 starts); it broke up (10 starts); it bonded to a spectator (6 starts). Another learned potential relaxed the lowest again. DFT relaxed 4 of the proposed structures.", "reaction": "BH3(g) → BH2* + 0.5 H2(g)", "its_energy_eV": {"covered": {"rev-vdW-DF2": -2.23, "r²SCAN+rVV10": -2.45, "optB88-vdW": -2.06, "RPBE": -1.63, "range": "0.82 eV, 39% of their mean size (0.39 eV without RPBE)", "signs": "agree"}, "clean": {"rev-vdW-DF2": -2.29, "r²SCAN+rVV10": -2.53, "optB88-vdW": -2.11, "RPBE": -1.83}}, "rise_from_the_clean_face_eV": {"rev-vdW-DF2": 0.06, "r²SCAN+rVV10": 0.08, "optB88-vdW": 0.05, "RPBE": 0.19, "range": "0.14 eV, of values near zero (0.03 eV without RPBE)", "signs": "agree"}, "in_rev-vdW-DF2": {"bonded": "B to 3 Rh; H to 1 Rh", "bonded_on_the_clean_face": "B to 3 Rh; H to 1 Rh", "bonds_to_the_slab_Å": {"B1–Rh(s)": [2.09, 2.09, 2.1], "H3–Rh(s)": [1.64]}, "own_bonds_Å": {"B1–H2": 1.21, "B1–H3": 1.48}, "bader_charge_e": 0.1, "bader_charges_e": {"B1": 0.83, "H2": -0.54, "H3": -0.18}, "work_function_eV": {"the_layer_alone": 4.37, "with_it": 4.39}, "wavenumbers_cm-1": "314 343 432 505 553 599 932 1828 2482", "to_the_nearest_spectators_Å": ["B1–H(l) 2.77", "B1–H(l) 2.79", "B1–O(l) 3.76"], "structure_Å": "B1 0.00 0.00 1.25; H2 -0.01 -0.40 2.39; H3 -0.06 1.45 1.52; Rh(s) -1.34 -0.79 -0.15; Rh(s) 1.39 -0.75 -0.14; Rh(s) 0.01 1.59 -0.11; H(l) 2.34 0.06 2.72; H(l) -2.39 -0.43 2.61; O(l) 1.51 -3.43 1.56"}, "notes": ["Some of the clean face's values are from a cell of another width."], "run_times": ["a search for a fragment's layers with the learned potential PET-MAD (226 atoms): 5,466 s on 16 vCPUs (AMD EPYC).", "anneals by molecular dynamics, and relaxations with a learned potential, and not DFT (142 atoms): 129 s on one shared H100.", "relaxations with a learned potential, and not DFT, 2 runs (142 to 145 atoms): 2 to 3 s each on one shared H100.", "rev-vdW-DF2 relaxation of a slab in our DFT code, 9 runs (142 to 145 atoms): 173 to 1,510 s each on 16 vCPUs (AMD EPYC, Intel Xeon).", "a run of our DFT code that needed more memory (142 atoms): 953 s on 16 vCPUs (AMD EPYC).", "rev-vdW-DF2 single point on a slab in our DFT code, with a search for lower electronic states (142 atoms): 484 s on 32 vCPUs (AMD EPYC).", "a search for a fragment's poses with the learned potential PET-MAD (103 atoms): 155 s on 16 vCPUs (AMD EPYC).", "a search for a fragment's poses among spectators with the learned potential PET-MAD (145 atoms): 646 s on 16 vCPUs (Intel Xeon).", "rev-vdW-DF2 single point on a slab in our DFT code, with a search for lower electronic states, 3 runs (142 to 145 atoms): 87 to 4,513 s each on 16 vCPUs (AMD EPYC, Intel Xeon).", "r²SCAN+rVV10 single point on a slab in our DFT code, with a search for lower electronic states, 2 runs (142 to 145 atoms): 516 to 549 s each on 16 vCPUs (AMD EPYC, Intel Xeon).", "optB88-vdW single point on a slab in our DFT code, with a search for lower electronic states, 2 runs (142 to 145 atoms): 153 to 389 s each on 16 vCPUs (AMD EPYC, Intel Xeon).", "RPBE single point on a slab in our DFT code, with a search for lower electronic states, 2 runs (142 to 145 atoms): 143 to 150 s each on 16 vCPUs (AMD EPYC, Intel Xeon).", "rev-vdW-DF2 force constants of an adsorbate by finite differences in our DFT code (145 atoms): 1,970 s on 16 vCPUs (Intel Xeon)."]}